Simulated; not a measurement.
{"formula": "GaAlN2", "space_group": "P-4m2", "property": "point defect", "of": {"defect": "Ga on Al's site"}, "method": {"name": "DD-RSH-CAM supercell at one k-point, with the atoms held where r²SCAN left them after a search in PBEsol, and corrected for its size", "program": "VASP 6.6.1, with our DFT code for the band gap and the permittivities, and pydefect 0.10.1 for the correction"}, "notes": ["Charges from +2 to −2 were calculated, in a supercell of 72 atoms whose images lie 9.9 Å apart. There, at one mean-value k-point, away from Γ, VASP relaxed 15 defect structures with PBEsol, and then, with r²SCAN, the best at each charge that the defect held. A relaxation stops, often at its first step in the second functional, once it is predicted to gain under 4 meV more in the first or 8 meV in the second, and that gain is counted. One that runs out of steps may have up to 50 meV left. The size correction (after Kumagai and Oba) uses a static permittivity of 8.8 to 8.9 by axis.", "An electron that might trap itself beside it wasn't sought. Only the nearest neighbours are listed, so longer bonds may be left out.", "The remaining notes are on the crystal's structure and ground state.", "The gap in r²SCAN is typically 20 to 30% too narrow, by our tests."], "caution": "The crystal's structure or ground state is in some doubt; see the notes after the results.", "structure": {"cell": {"a": 3.139, "c": 4.423}, "sites": [["Ga", "1a", 0, 0, 0], ["Al", "1c", 0.5, 0.5, 0.5], ["N", "2g", 0, 0.5, 0.2609]], "relaxed_in": "r²SCAN", "starting_structure": "a calculated one from the Open Quantum Materials Database"}, "values": {"host_band_gap_eV": 4.8, "stable_charges": [0], "transition_levels": []}, "ground_state": {"method": "r²SCAN", "program": "our DFT code", "energy_above_hull_meV_per_atom": 16, "magnetic_order": "none"}, "notes_on_the_results": {"notes": ["VASP then ran DD-RSH-CAM on one of the defect's structures and on the perfect cell, with the atoms held. Those are the states that were stable in r²SCAN or might become so, and the hybrid hasn't tested any other charge. The valence-band top is the perfect cell's highest level, moved by r²SCAN's step from its k-point to the true top, and the gap of 4.8 eV is DD-RSH-CAM's by our DFT code. DD-RSH-CAM's share of exact exchange falls from 100% at short range to 21% at long range, which is the inverse of the crystal's electronic permittivity, and is half way between at 0.3 Å.", "The defect is neutral at every Fermi level, with no level found in the gap. No positive state was found to be stable in the gap. No negative state was found to be stable in the gap.", "Counting from the valence-band top, the study from r²SCAN's energies, in HSE06's gap of 4.2 eV, has no level in the gap.", "At a charge of 0, it has 4 N at 1.96 Å, where Al had 4 N at 1.89 Å.", "The remaining notes are on the crystal's structure and ground state.", "Another structure of this formula, one from the Materials Project in space group P3m1, lies 8 meV per atom below the crystal."], "on_the_method": {"known_error": "This sort of defect wasn't checked systematically, but donors' levels deeper than 0.1 eV were 0.4 eV from measured ones on average, and anion vacancies' 0.2 eV."}}, "run_times": {"this_property": ["Our DFT code, r²SCAN DFPT permittivity and Born charges with their ground state (4 atoms, 192 k-points, further k-points of its own for the field's response): 10 s on 4 vCPUs (AMD EPYC).", "Our DFT code, RPA@r²SCAN dielectric matrix at one q-point with its ground state (4 atoms, 8 k-points, 391 empty bands, 150 eV screening cutoff): 2 s on 4 vCPUs (AMD EPYC).", "Our DFT code, DD-RSH-CAM single point (4 atoms, 108 k-points): 18 s on 16 vCPUs (Intel Xeon).", "Our DFT code, DD-RSH-CAM's screened stand-in single point with band energies (4 atoms, 108 k-points, bands at 1 k-point): 8 s on 16 vCPUs (AMD EPYC).", "Our DFT code, r²SCAN single point (4 atoms, 192 k-points): 4 s on 4 vCPUs (Intel Xeon).", "Our DFT code, HSE06 single point with band energies (4 atoms, 108 k-points, bands at 1 k-point): 6 s on 16 vCPUs (Intel Xeon).", "Our DFT code, r²SCAN single point with band energies (4 atoms, 567 k-points, bands at 4 k-points): 5 s on 4 vCPUs (Intel Xeon).", "Our DFT code, r²SCAN DFPT Γ-point phonons, permittivity and Born charges with their ground state (4 atoms, 192 k-points, further k-points of its own for the field's response): 11 s on 4 vCPUs (AMD EPYC).", "pydefect, finite-size charge corrections, 14 runs: 2 s each on 4 vCPUs (AMD EPYC), summing to 28 s.", "Its runs, timed or not, include those on the perfect crystal, and the semilocal search for the defect's structures."]}}